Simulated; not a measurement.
{"formula": "NiCo2O6", "space_group": "C2/m", "property": "band gap and magnetic moments under pressure", "method": {"name": "r²SCAN+U+rVV10 (U = 2.4 eV on Ni and 2.3 eV on Co), from cells of slightly less and more volume with the shape and atoms relaxed, at 0 K", "program": "dft", "known_error": "In our tests of r²SCAN on nine mostly stiff crystals without moments, the gap's dE/d ln V was on average 1.0 eV from the measured one and its dE/dP 7 meV per GPa, though a soft crystal's error per GPa can be many times that, and those tests say nothing of a magnet's slopes."}, "notes": ["Its molecules, chains or layers are only weakly bound to one another, so the modulus, and any slope per GPa, is rough.", "The remaining notes are on the crystal's structure and ground state.", "In our tests on oxides, the gap in r²SCAN with a U missed measured ones by 0.5 eV on average, and was about as often too wide as too narrow.", "r²SCAN+U+rVV10 can choose the wrong magnetic order, or give one to a crystal that really has none."], "values": {"gap_slope_with_pressure_meV_per_GPa": -41.6, "gap_slope_with_log_volume_eV": 2.0, "least_direct_gap_slope_with_log_volume_eV": 2.41, "log_moment_slope_with_log_volume": 0.26, "hydrostatic_bulk_modulus_GPa": 48.0}, "structure": {"cell": {"a": 11.899, "b": 2.794, "c": 5.43, "beta": 100.81}, "sites": [["Ni", "2a", 0, 0, 0], ["Co", "4i", 0.3338, 0, 0.6668], ["O", "4i", 0.1575, 0, 0.1032], ["O", "4i", 0.1748, 0, 0.5633], ["O", "4i", 0.4928, 0, 0.7712]], "relaxed_in": "r²SCAN+U+rVV10 (U = 2.4 eV on Ni and 2.3 eV on Co)", "starting_structure": "a calculated one from the Materials Project"}, "ground_state": {"method": "r²SCAN+U+rVV10", "program": "dft", "energy_above_hull_meV_per_atom": 185, "band_gap_eV": 1.41, "magnetic_order": "antiferromagnetic"}, "notes_on_the_results": {"notes": ["With 2% less and more volume (steps of 0.02 in ln V), and the shape and atoms relaxed, in the same magnetic order, the pressure changes by +1.08 and −0.84 GPa, which is a bulk modulus of 48.0 GPa. Each 1% of volume changes a by 0.51%, b by 0.06% and c by 0.58%, and the angles too.", "The r²SCAN+U+rVV10 gap changes by −40 meV when squeezed and by +40 meV when stretched, so dE/d ln V is 2.00 eV and dE/dP is −41.6 meV per GPa.", "The least direct gap changes by −49 meV when squeezed and by +48 meV when stretched, so its dE/d ln V is 2.41 eV and its dE/dP is −50.2 meV per GPa.", "The integral of the spin density's size, which is 0.30 μB per atom, changes by −0.53% when squeezed and by +0.51% when stretched, so d ln m/d ln V is 0.26."]}, "run_times": {"this_property": ["r²SCAN+U+rVV10 relaxation in a fixed cell, 11 runs (18 atoms, 240 k-points, spin-polarised): from 15 s (1 step) to 80 s (4 steps) on 16 vCPUs, summing to 7.0 min.", "r²SCAN+U+rVV10 single point with band energies, 3 runs (18 atoms, 240 k-points, bands at 97 k-points, spin-polarised): 15 to 44 s each on 16 vCPUs, summing to 74 s.", "Together these used 2.2 vCPU-hours."]}}